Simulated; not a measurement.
{"formula": "Zr2PdN", "space_group": "Cmcm", "property": "optical response and colour of a metal", "method": {"name": "r²SCAN", "program": "dft", "known_error": "In our tests on 21 metals, its reflectance near 633 nm missed the measured one by 4 percentage points in the median, but by 19 to 28 in copper, TiN and AuAl₂, and in an earlier test by 38 in VN."}, "notes": ["The spectrum is that of independent particles, without local fields or spin–orbit coupling. The free electrons' damping isn't calculated, but taken as 0.1 eV. The transitions between bands are smeared by 0.1 eV, and their lifetimes, which would smooth peaks and dips, are left out.", "A reflectance is a flat surface's at normal incidence, and the colour is that of its mirror reflection in daylight. They and ε are means over polarisations. The film is free-standing and has that mean ε, and the sunlight is AM1.5G. The sphere is far smaller than the wavelength, and a value for a range is a mean over photon energy. The dip is the lowest clear local minimum from 390 to 750 nm, and its place is only rough.", "The lowest plasmon is taken as the first energy at which ε₁ rises through zero with an ε₂ under 2, or under 5 if that zero is sharp. The strongest peak of energy loss can lie far higher. Over 8 eV ε₁ often grazes zero, so the plasmon can be many eV wide, and another zero could have counted. Its energy hasn't been tested against measurement."], "values": {"unscreened_plasma_energy_of_free_electrons_eV": 3.99, "least_unscreened_plasma_energy_over_polarisations_eV": 3.56, "polarisation_of_plasmon_and_onset": "along a", "lowest_plasmon_eV": 13.83, "interband_onset_eV": null, "reflectance_percent": {"450 nm": 46, "550 nm": 53, "633 nm": 57, "650 nm": 57}, "permittivity_at_633_nm": {"ε1": -0.51, "ε2": 22}, "dip_in_reflectance": {"wavelength_nm": 400, "reflectance_percent": 39}, "interband_ε2": {"0.5 eV": 39, "0.75 eV": 31, "1 eV": 28, "1.25 eV": 23, "1.5 eV": 21, "2 eV": 21, "3 eV": 10, "5 eV": 8.5}, "plasmonic_quality_−ε1/ε2_at_633_nm": 0.02, "colour_CIELAB": {"L*": 78, "a*": 0, "b*": 7, "C*": 7}, "sunlight_absorbed_by_an_opaque_piece_percent": 45, "daylight_through_a_10_nm_film_percent": 25, "width_of_hyperbolic_range_eV": 0.0, "absorption_of_a_small_sphere_in_water_um2_per_um3": {"400 to 700 nm": 17, "700 to 1350 nm": 5.4}, "mean_interband_ε2_from_800_to_2500_nm": 28}, "structure": {"cell": {"a": 3.238, "b": 16.731, "c": 4.567}, "sites": [["Zr", "4c", 0, 0.1001, 0.25], ["Zr", "4c", 0, 0.2897, 0.25], ["Pd", "4c", 0, 0.4552, 0.25], ["N", "4c", 0, 0.6961, 0.25]], "relaxed_in": "r²SCAN", "starting_structure": "a guess, made by putting other elements into a structure that a learned potential had relaxed, and scaling its cell"}, "ground_state": {"method": "r²SCAN", "program": "dft", "energy_above_hull_meV_per_atom": 46, "magnetic_order": "none"}, "notes_on_the_results": {"notes": ["The free electrons' plasma energy is 3.99 eV (4.6 along a, 3.8 along b and 3.6 along c). The plasmon is given for light polarised along a, where the crystal conducts best. That polarisation's ε₁ first rises through zero at 1.68 eV, but with an ε₂ of 23 that is too damped to count as a plasmon. The lowest zero that is sharp, or has little loss, is the plasmon at 13.83 eV.", "Up to 8 eV, the mean ε₂ of the transitions between bands has a local peak of 13 at 3.5 eV. For light polarised along a, the ε₂ of the transitions between bands is already over 1 at 0.3 eV, the lowest energy that is looked at, so no onset is given. A clear window, in which it stays under 1 just above the plasmon, is looked for only where the plasmon lies under 5 eV.", "At 633 nm, by axis, ε is −5.7 + 16i along a, 0.94 + 26i along b and 3.2 + 25i along c. Depending on the polarisation, it reflects 58% along a, 57% along b and 55% along c, a contrast of 3 points.", "The absorption of a small sphere of it in water has no strong, clear peak between 0.5 and 5 eV, but rises to 58 μm² per μm³ by 5 eV. The sphere's plasmon needs ε₁ near −3.5 and a small ε₂.", "From 3.43 eV to 4.90 eV, ε₁ is negative for one polarisation and positive for another, and that is the widest of several such stretches. But to count as hyperbolic it has to be larger in size than ε₂ in both, and no such range is 0.05 eV wide. Within that stretch it comes nearest at 4.48 eV, where ε is 0.63 + 9.0i along a, −3.0 + 10i along b and 3.9 + 10i along c."]}, "run_times": {"this_property": ["r²SCAN single point with independent-particle optics (8 atoms, 480 k-points, 240-point k-mesh for the optics, 116 bands, k·p interpolation between the k-points): 77 s on 4 vCPUs (AMD EPYC)."]}}